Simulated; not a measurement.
{"formula": "La2MoO6", "space_group": "I4_1/acd", "property": "large polarons", "method": {"name": "r²SCAN, by Fröhlich's model and Feynman's solution of it, from the band masses, the Born charges and the vibrations at Γ", "program": "dft", "known_error": "In our tests on six simple semiconductors and halides, the electrons' coupling lay within 20% of the value that follows from measurements in five (listed by Devreese, arXiv:cond-mat/0004497) and was half of it in CuCl (whose measured phonon we took from memory), and holes, edges of d or f bands and compounds of Pb, Bi or Po weren't tested."}, "notes": ["Masses are in electron masses, at the polar phonons' energy from each band edge, and α is the Fröhlich coupling. The model leaves out short-range forces, which can trap a carrier whatever its α.", "Here k is in the reciprocal vectors of the cell that is given.", "The remaining notes are on the crystal's structure and ground state.", "In a wide-gap oxide of Ti, V, Nb, Ta, Mo or W, the gap in r²SCAN is typically 0 to 15% below the measured edge of absorption, by our tests."], "caution": "Some of these results are doubtful; see the notes after them.", "structure": {"origin_choice": 2, "cell": {"a": 5.799, "c": 32.122}, "sites": [["La", "16d", 0, 0.25, 0.0385], ["Mo", "8a", 0, 0.25, 0.375], ["O", "16e", 0.2441, 0, 0.25], ["O", "32g", 0.1667, 0.0816, 0.8398]], "relaxed_in": "r²SCAN", "starting_structure": "a calculated one from the Materials Project"}, "values": {"electron_frohlich_coupling": 5.88, "electron_polaron_binding_meV": null, "electron_polaron_mass_m_e": null, "hole_frohlich_coupling": 5.54, "hole_polaron_binding_meV": null, "hole_polaron_mass_m_e": null, "mean_longitudinal_polar_phonon_meV": 55}, "ground_state": {"method": "r²SCAN", "program": "dft", "energy_above_hull_meV_per_atom": 0, "magnetic_order": "none"}, "notes_on_the_results": {"notes": ["ε∞ is 4.21 and ε₀ is 14.9, and 1/ε∞ − 1/ε₀, as a mean over directions, is 0.170. The longitudinal polar modes that screen most lie between 20 and 110 meV. One mean stands for them only roughly.", "Electrons, at Γ: the conductivity mass is 3.4, and α uses ⟨√m⟩² = 4.5, over 2 bands. Summed over the polar modes, α is 5.88, and with a mean phonon of 55 meV the length √(ħ/2mω) is 3.9 Å. The polaron is bound by 361 meV, and its mass is 160. With the band's anisotropy, the coupling is taken to add to the polaron's mass as α = 8.55 would in a round band. The bands' mixing, which is left out, would make the polaron heavier. By direction and band, the masses run from about 2.0 to 78 or more, so one mass stands for them only roughly. The polaron's binding and mass count as no value, since so strongly coupled a carrier may well trap itself and hop, which a large polaron's model doesn't describe.", "Holes, at a point near k = (0.45, 0, 0.9): the conductivity mass is 2.9, and α uses ⟨√m⟩² = 4.0, over 4 bands. Summed over the polar modes, α is 5.54, and with a mean phonon of 55 meV the length √(ħ/2mω) is 4.2 Å. The polaron is bound by 337 meV, and its mass is 92. With the band's anisotropy, the coupling is taken to add to the polaron's mass as α = 7.99 would in a round band. The bands' mixing, which is left out, would make the polaron heavier. By direction and band, the masses run from about 1.1 to 170 or more, so one mass stands for them only roughly. The polaron's binding and mass count as no value, since so strongly coupled a carrier may well trap itself and hop, which a large polaron's model doesn't describe."]}, "run_times": {"this_property": ["r²SCAN DFPT Γ-point phonons, permittivity and Born charges with their ground state (36 atoms, 25 k-points): 67 min on 16 vCPUs (Intel Xeon).", "r²SCAN single point with band energies, 2 runs (36 atoms, 25 k-points): 13 s (bands at 49 k-points) and 1.8 min (bands at 197 k-points) on 16 vCPUs (AMD EPYC).", "r²SCAN single point with band energies (36 atoms, 25 k-points, bands at 1 k-point): 19 s on 4 vCPUs (AMD EPYC).", "Together these used 18 vCPU-hours."]}}